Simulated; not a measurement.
{"formula": "Ni4Rh4Pt", "space_group": "I4/mmm", "property": "magnetocrystalline anisotropy and orbital moments", "method": {"name": "r²SCAN with spin–orbit coupling, in the projected form, by second variation, summed by tetrahedra, without the spins' canting", "program": "dft", "known_error": "On 20 ferromagnetic metals in our tests, given their measured structures and orders, it had the measured easy direction for 16 and the anisotropy constant within a factor of two for 10, but another order can reverse its sign. r²SCAN has no unique form for spins that can tilt. On 60 random magnets with small cells, in the DFT code but with smearing, older PAW data and coarser k-meshes, the spin–orbit part in its multicollinear form, which we trust less, differed from the projected form's by a median of 21%, and had the other sign for 6."}, "notes": ["The anisotropy field is 2K/M, the magnetic hardness is √(K/μ₀M²), and the bound on the energy product is for a coercivity as large as that field.", "With so heavy an element, second variation can be a third off a self-consistent result.", "The anisotropy is for 0 K, and includes the dipolar energy. We haven't tested the orbital moments against measurements.", "The remaining notes are on the crystal's structure and ground state.", "The magnetic orders were compared without spin–orbit coupling, which is strong on Rh, and can change which is lowest.", "r²SCAN can give a metal moments that are too large, or that the real one lacks, and can choose the wrong order."], "values": {"anisotropy_constant_MJ_per_m3": 3.13, "anisotropy_energy_meV_per_magnetic_atom": 0.28, "easy_axis": "c", "direction_is_clear_of_the_k_point_error": true, "anisotropy_field_T": 10, "magnetic_hardness_parameter": 2.57, "bound_on_the_energy_product_kJ_per_m3": 119, "spin_magnetisation_T": 0.77, "orbital_moments_μB": {"spins along c": {"Ni": 0.06, "Rh": 0.058, "Pt": 0.089}, "spins along a": {"Ni": 0.047, "Rh": 0.064, "Pt": 0.122}}}, "structure": {"cell": {"a": 7.916, "c": 3.677}, "sites": [["Ni", "8h", 0.3306, 0.3306, 0], ["Rh", "8i", 0.3319, 0, 0], ["Pt", "2a", 0, 0, 0]], "relaxed_in": "r²SCAN", "starting_structure": "a calculated one from the Alexandria database"}, "ground_state": {"method": "r²SCAN", "program": "dft", "energy_above_hull_meV_per_atom": 37, "magnetic_order": "ferromagnetic"}, "notes_on_the_results": {"notes": ["Spin–orbit coupling is added to the collinear state by second variation. In r²SCAN the spin moments within atomic spheres are Ni 0.99, Rh 0.91, Pt 0.45 μB. The magnetic atoms are taken to be those of Ni and Rh.", "The easy axis is c. Spins at right angles to it, along a, cost 0.281 meV per magnetic atom more, so K = 3.13 MJ/m³, to within about 0.09 from the k-points and how they are summed.", "In meV per magnetic atom, the energy along a less that along c is made of +0.268 from spin–orbit coupling in second variation with smearing, +0.013 from removing the smearing and +0.000 from the dipolar fields between the atoms (without a sample's shape). Half the change in each element's spin–orbit energy is Ni +0.142, Rh +0.052, Pt +0.049. That splits what two elements cause together equally between them, and would add up to the first part if second order were exact.", "Orbital moments are means over a site's atoms, projected on orthogonalised (Löwdin) atomic orbitals, in second variation, and positive where parallel to the atom's spin.", "The dipolar part is summed over the spin density of the run without spin–orbit coupling. It leaves out each atom's field on itself, taking an atom to be all the points that lie nearest to it.", "In its projected form, r²SCAN sees the spin density only along the direction that is being tested, so a tilt of the spins away from that direction has no exchange field. Symmetry lets the spins cant when they lie along some of these directions. The projected form leaves out the energy of that canting, which can exceed the whole anisotropy, and reverse its sign.", "The finest k-mesh has 9,720 points. The directions' energies are summed on it by tetrahedra, which have no smearing but converge more slowly with the k-mesh. The density, the spin and orbital moments and the elements' shares have a Gaussian smearing of 0.1 eV. The PAW data and the cutoff, of 627 eV, are the defaults of the DFT code."]}, "run_times": {"this_property": ["r²SCAN single point (9 atoms, 360 k-points, spin-polarised): 50 s on 4 vCPUs (Intel Xeon).", "NumPy and SciPy, dipolar sum over the spin density: 8 s on 4 vCPUs (Intel Xeon).", "r²SCAN single point with force-theorem magnetic anisotropy, continued from the converged state, 2 runs (9 atoms, 360 k-points, spin-polarised): 6.5 min (2,880-point k-mesh for the non-self-consistent bands) and 21 min (9,720-point k-mesh for the non-self-consistent bands) on 4 vCPUs (Intel Xeon).", "Together these used 1.9 vCPU-hours."]}}